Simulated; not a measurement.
{"material": "amorphous Hf₀.₅Ti₀.₅O₁.₂₂N₀.₅₂ on Si", "family": "amorphous insulators on silicon, germanium and other cubic channels", "design": {"channel": "Si", "host": "Hf", "guest": "Ti", "share": 0.5, "nitrogen": 0.3}, "what": "one cell of amorphous Hf₀.₅Ti₀.₅O₁.₂₂N₀.₅₂", "formula": "Hf19Ti19N20O46", "method": "Quenched from the melt with the learned potential PET-MAD, which also gave the vibrations, and relaxed with its cell in r²SCAN (our DFT code). The gap with vibrations is from one snapshot, so its difference from the gap at rest is noisy. A gap is at Γ. It passes over one filled level for every 20 anions, and up to as many empty ones that are spread over fewer than ten atoms. The optical permittivity is from r²SCAN in VASP.", "check_against_measurements": {"summary": "This method failed its check, against internal photoemission from one group on 12 channels and photoemission from seven groups on silicon. Between channels, a change in the insulator's conduction edge over the channel's valence edge was 0.68 eV off (root mean square), where 0.5 was allowed and predicting no change gives 0.70. A change of insulator was 0.69 eV off for electrons, against 0.64, and 0.87 for holes, against 0.92. Without silica, both were about twice as far off as predicting no change. Against internal photoemission, the conduction edges of insulators other than silica lay 0.5 eV too low on silicon, on average, and 0.5 eV too high on germanium. Barriers for holes were 0.7 eV too high on average, and Al₂O₃'s and HfO₂'s on silicon 0.9 to 2.3 eV too high. Nine of the alloy channels weren't compared, SiGe among them. The channel's gap, which the barrier for electrons subtracts, is unchecked, as are the density, the permittivity and the bonds.", "properties": {}}, "caveats": ["By our own rule, a cell is partly crystallised if its cations' strongest Bragg peak is over half a perfect crystal's. Glassy ones have 0.15 to 0.4 of it, and some lie between.", "The hybrid's gaps of these glasses can miss those of real films by about 2 eV either way. Silica's is 9.9 eV against a measured 8.9 (Afanas'ev and Stesmans, 2000)."], "quench_ps": 14.1, "partly_crystallised": false, "density_g_cm3": 6.609, "optical_permittivity_zz": 5.632, "gap_ev": {"r2scan": 2.661, "hse06": 3.576, "dielectric_dependent_pbe0": 3.872, "dielectric_dependent_pbe0_with_vibrations": 3.483}, "cations": {"Hf": {"anions_around": 6.158, "median_bond_angstrom": 2.129}, "Ti": {"anions_around": 5.316, "median_bond_angstrom": 1.945}}, "largest_force_left_ev_angstrom": 0.043, "structure_from_learned_potential": {"lattice_angstrom": [[11.064, 0.0, 0.0], [0.0, 11.064, 0.0], [0.0, 0.0, 11.064]], "sites_fractional": [["Hf", 0.4672, 0.2026, 0.0995], ["Hf", 0.9378, 0.4004, 0.1197], ["O", 0.1199, 0.9574, 0.4162], ["O", 0.3915, 0.935, 0.4556], ["O", 0.7701, 0.5681, 0.6886], ["O", 0.4056, 0.3154, 0.7293], ["N", 0.9234, 0.5116, 0.5139], ["Ti", 0.8347, 0.6179, 0.01], ["O", 0.2668, 0.6044, 0.1209], ["Ti", 0.7623, 0.8303, 0.4395], ["Hf", 0.9732, 0.8969, 0.9407], ["O", 0.0783, 0.2562, 0.4673], ["Ti", 0.6248, 0.4356, 0.1125], ["Ti", 0.8627, 0.0852, 0.1261], ["Hf", 0.6015, 0.0353, 0.3176], ["Hf", 0.6533, 0.918, 0.0341], ["O", 0.9066, 0.7678, 0.3749], ["O", 0.2677, 0.7083, 0.4925], ["O", 0.7551, 0.1173, 0.2627], ["N", 0.612, 0.8822, 0.8582], ["O", 0.4698, 0.4062, 0.0445], ["Hf", 0.2273, 0.7674, 0.0685], ["Ti", 0.3604, 0.0206, 0.616], ["N", 0.5053, 0.0646, 0.6667], ["Ti", 0.1826, 0.6174, 0.6056], ["O", 0.9099, 0.0234, 0.5065], ["N", 0.7802, 0.801, 0.6266], ["Ti", 0.7536, 0.1236, 0.5302], ["Ti", 0.2825, 0.8921, 0.8266], ["O", 0.985, 0.5353, 0.9998], ["O", 0.1242, 0.0327, 0.6383], ["N", 0.8094, 0.6642, 0.1788], ["O", 0.1421, 0.8384, 0.9029], ["O", 0.891, 0.7343, 0.8731], ["Ti", 0.1085, 0.1898, 0.1134], ["O", 0.1259, 0.3607, 0.1386], ["Ti", 0.5552, 0.5373, 0.4073], ["Ti", 0.7213, 0.2929, 0.34], ["O", 0.2995, 0.5664, 0.7013], ["O", 0.4788, 0.7201, 0.3436], ["N", 0.4928, 0.1925, 0.9191], ["N", 0.8332, 0.9095, 0.0644], ["Ti", 0.1598, 0.1935, 0.6008], ["Ti", 0.418, 0.7663, 0.4883], ["O", 0.9408, 0.9817, 0.2559], ["N", 0.3679, 0.7987, 0.9385], ["O", 0.6125, 0.2833, 0.1817], ["Hf", 0.8296, 0.5658, 0.3532], ["O", 0.2778, 0.8814, 0.1935], ["O", 0.6254, 0.3788, 0.6855], ["N", 0.6894, 0.6741, 0.44], ["O", 0.2974, 0.0574, 0.8015], ["O", 0.4489, 0.4185, 0.4882], ["Hf", 0.7954, 0.3989, 0.6036], ["O", 0.9844, 0.2911, 0.96], ["Hf", 0.3063, 0.2346, 0.8625], ["Ti", 0.5225, 0.7417, 0.8946], ["O", 0.3147, 0.857, 0.6739], ["N", 0.1509, 0.2701, 0.7468], ["N", 0.7401, 0.1357, 0.7025], ["Hf", 0.5655, 0.2156, 0.756], ["N", 0.691, 0.4443, 0.4379], ["N", 0.5947, 0.7402, 0.0542], ["Hf", 0.8815, 0.1728, 0.8383], ["O", 0.5407, 0.815, 0.6155], ["O", 0.5471, 0.6165, 0.7775], ["O", 0.2349, 0.4051, 0.9263], ["O", 0.027, 0.0605, 0.0324], ["O", 0.1568, 0.1273, 0.2612], ["Hf", 0.4202, 0.2588, 0.4068], ["Ti", 0.904, 0.8194, 0.2035], ["Hf", 0.9143, 0.6779, 0.702], ["Ti", 0.0402, 0.925, 0.5524], ["O", 0.1735, 0.4901, 0.5027], ["N", 0.7556, 0.4741, 0.0117], ["O", 0.9369, 0.0065, 0.8059], ["O", 0.4978, 0.6152, 0.5526], ["N", 0.6008, 0.2009, 0.4284], ["N", 0.9518, 0.2199, 0.1957], ["O", 0.0555, 0.5606, 0.7348], ["O", 0.5754, 0.5418, 0.2356], ["N", 0.8444, 0.2551, 0.4564], ["Hf", 0.292, 0.4313, 0.1046], ["Hf", 0.9847, 0.1261, 0.3599], ["Hf", 0.6498, 0.9422, 0.6861], ["Ti", 0.6264, 0.7185, 0.2201], ["N", 0.6766, 0.9781, 0.4856], ["O", 0.9035, 0.3366, 0.7422], ["O", 0.3667, 0.3337, 0.2474], ["O", 0.782, 0.1372, 0.9843], ["N", 0.686, 0.868, 0.2679], ["O", 0.0538, 0.7663, 0.615], ["Hf", 0.4592, 0.4822, 0.677], ["Hf", 0.2747, 0.9972, 0.3235], ["N", 0.3075, 0.1607, 0.5207], ["O", 0.5597, 0.041, 0.124], ["Hf", 0.0681, 0.4083, 0.8392], ["O", 0.4211, 0.1055, 0.283], ["Ti", 0.6534, 0.6804, 0.6207], ["Ti", 0.0408, 0.4262, 0.4352], ["O", 0.0395, 0.79, 0.108], ["O", 0.2791, 0.1989, 0.0477], ["O", 0.7875, 0.4186, 0.2328], ["O", 0.9961, 0.4877, 0.2865]]}, "structure_after_r2scan": {"lattice_angstrom": [[11.354, 0.147, 0.056], [0.147, 11.162, -0.12], [0.056, -0.12, 10.544]], "sites_fractional": [["Hf", 0.4575, 0.1966, 0.1092], ["Hf", 0.9627, 0.3801, 0.127], ["O", 0.1207, 0.0058, 0.4794], ["O", 0.4198, 0.9391, 0.4529], ["O", 0.7673, 0.5664, 0.6886], ["O", 0.4225, 0.3199, 0.7265], ["N", 0.924, 0.5119, 0.5205], ["Ti", 0.8186, 0.5973, 0.9937], ["O", 0.2537, 0.6099, 0.1255], ["Ti", 0.7614, 0.8241, 0.4364], ["Hf", 0.9673, 0.8687, 0.926], ["O", 0.0779, 0.2647, 0.4668], ["Ti", 0.5983, 0.4367, 0.0861], ["Ti", 0.8613, 0.078, 0.1233], ["Hf", 0.5853, 0.0274, 0.327], ["Hf", 0.6552, 0.9108, 0.0534], ["O", 0.9013, 0.7515, 0.3693], ["O", 0.2761, 0.7271, 0.5025], ["O", 0.7422, 0.1079, 0.2443], ["N", 0.6131, 0.8846, 0.8675], ["O", 0.4455, 0.4212, 0.0311], ["Hf", 0.2222, 0.7748, 0.0796], ["Ti", 0.3874, 0.0267, 0.6242], ["N", 0.5273, 0.0724, 0.6743], ["Ti", 0.1948, 0.6308, 0.6118], ["O", 0.8981, 0.0178, 0.5092], ["N", 0.7818, 0.7936, 0.6229], ["Ti", 0.7449, 0.1268, 0.5238], ["Ti", 0.2788, 0.9102, 0.8361], ["O", 0.961, 0.5001, 0.9841], ["O", 0.0542, 0.0937, 0.7004], ["N", 0.8035, 0.6576, 0.1659], ["O", 0.1439, 0.8394, 0.8951], ["O", 0.8903, 0.7113, 0.864], ["Ti", 0.1109, 0.166, 0.0938], ["O", 0.1349, 0.3446, 0.1568], ["Ti", 0.5637, 0.5322, 0.4058], ["Ti", 0.7229, 0.2876, 0.3211], ["O", 0.3082, 0.572, 0.7066], ["O", 0.4798, 0.7211, 0.3417], ["N", 0.4871, 0.1975, 0.923], ["N", 0.8356, 0.9058, 0.0568], ["Ti", 0.1601, 0.1902, 0.6017], ["Ti", 0.4279, 0.7718, 0.4968], ["O", 0.9412, 0.9715, 0.262], ["N", 0.3627, 0.8254, 0.9531], ["O", 0.6047, 0.2885, 0.1665], ["Hf", 0.8298, 0.5597, 0.3406], ["O", 0.2583, 0.8755, 0.2257], ["O", 0.6327, 0.3844, 0.689], ["N", 0.6893, 0.6679, 0.4317], ["O", 0.2914, 0.0758, 0.7823], ["O", 0.4558, 0.423, 0.4905], ["Hf", 0.7957, 0.3934, 0.6066], ["O", 0.0206, 0.2687, 0.953], ["Hf", 0.3131, 0.2486, 0.857], ["Ti", 0.514, 0.757, 0.8972], ["O", 0.3341, 0.8692, 0.6825], ["N", 0.1782, 0.3021, 0.7202], ["N", 0.7519, 0.1451, 0.7026], ["Hf", 0.5796, 0.224, 0.7668], ["N", 0.6968, 0.4374, 0.4303], ["N", 0.58, 0.7414, 0.0587], ["Hf", 0.9105, 0.1587, 0.8231], ["O", 0.5534, 0.8216, 0.6225], ["O", 0.5473, 0.6251, 0.7843], ["O", 0.2259, 0.407, 0.933], ["O", 0.0321, 0.0425, 0.0044], ["O", 0.1536, 0.108, 0.256], ["Hf", 0.4215, 0.26, 0.4163], ["Ti", 0.9025, 0.8132, 0.1979], ["Hf", 0.9179, 0.6633, 0.6744], ["Ti", 0.0085, 0.9532, 0.6101], ["O", 0.1767, 0.513, 0.4914], ["N", 0.7085, 0.487, 0.9725], ["O", 0.9041, 0.9628, 0.7774], ["O", 0.5053, 0.6189, 0.5552], ["N", 0.599, 0.1994, 0.4221], ["N", 0.9583, 0.2024, 0.1911], ["O", 0.0677, 0.5688, 0.7315], ["O", 0.575, 0.5372, 0.2292], ["N", 0.8404, 0.2456, 0.4457], ["Hf", 0.2818, 0.4366, 0.114], ["Hf", 0.9908, 0.1175, 0.3666], ["Hf", 0.6725, 0.9438, 0.6966], ["Ti", 0.6206, 0.713, 0.2251], ["N", 0.6811, 0.9746, 0.4869], ["O", 0.9175, 0.3322, 0.741], ["O", 0.3695, 0.3318, 0.2499], ["O", 0.8055, 0.1427, 0.974], ["N", 0.6822, 0.8641, 0.2619], ["O", 0.0464, 0.7874, 0.6262], ["Hf", 0.4668, 0.4876, 0.6834], ["Hf", 0.268, 0.0059, 0.3529], ["N", 0.3119, 0.1508, 0.5211], ["O", 0.5497, 0.038, 0.1264], ["Hf", 0.0698, 0.412, 0.831], ["O", 0.4096, 0.1055, 0.2896], ["Ti", 0.6548, 0.6807, 0.6266], ["Ti", 0.0506, 0.4343, 0.4394], ["O", 0.0357, 0.7796, 0.1002], ["O", 0.2757, 0.1864, 0.041], ["O", 0.8025, 0.4066, 0.2161], ["O", 0.0001, 0.4909, 0.2847]]}, "run_times": ["r²SCAN and HSE06 on the channel's crystal in our DFT code (8 atoms): 26 s on 16 vCPUs (Intel Xeon).", "melt, quench and vibrations of the glass with PET-MAD, 6 runs (104 atoms): 1,940 to 2,462 s each on 4 vCPUs (AMD EPYC).", "r²SCAN relaxation of the glass in our DFT code, 6 runs (104 atoms): 212 to 543 s each on 16 vCPUs (AMD EPYC, Intel Xeon).", "levels of the glass in our DFT code, once with HSE06 and twice with dielectric-dependent PBE0, 6 runs (104 atoms): 396 to 839 s each on 16 vCPUs (AMD EPYC, Intel Xeon).", "melt and quench of the insulator on the channel with PET-MAD, 10 runs (217 atoms): 717 to 1,630 s each on 16 vCPUs (AMD EPYC, Intel Xeon).", "r²SCAN relaxation of the stack in our DFT code, 10 runs (217 atoms): 202 to 380 s each on 16 vCPUs (Intel Xeon)."]}